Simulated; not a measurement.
{"formula": "Rb5Ce2Cl12", "space_group": "C2/m", "property": "electric field gradients and quadrupole couplings", "method": {"name": "r²SCAN+U (U = 1 eV on Ce)", "program": "dft", "known_error": "In our tests on 74 crystals, none a known magnet or with a U, 83 quadrupole couplings lay typically 10% from the measured ones, but small ones can be far off, and in four salts with nearly degenerate d orbitals Fe's Mössbauer splittings were mostly 1.6 to 3 times too large."}, "notes": ["The gradients are for atoms at rest. Vzz is the tensor's principal value of largest size. A coupling is the size of eQVzz/h, for the isotope's tabulated quadrupole moment Q (Stone, IAEA, INDC(NDS)-0833, 2021). A site's number counts its element's sites in the structure's order.", "Spin–orbit coupling is left out, which can move the gradients at and beside Ce. In our tests it moved some heavy elements' by next to nothing, and Bi's in Bi₂Se₃ by over half.", "The gradients are those of the magnetic state, whose order, uneven filling of the orbitals or slight distortion can give a site a gradient or an asymmetry that the structure's symmetry forbids. Where it makes a site's atoms differ, the largest is given. An NQR line leaves out the hyperfine field of that order, which would split it.", "The remaining notes are on the crystal's structure and ground state.", "r²SCAN+U can choose the wrong magnetic order, or give one to a crystal that really has none."], "caution": "Some of these results are doubtful; see the notes after them.", "values": {"sites": {"Rb1": {"Vzz_1e21_V_per_m2": -5.38, "asymmetry": 0.52, "isotope": "87Rb", "quadrupole_coupling_size_MHz": 17.4, "highest_NQR_line_MHz": 9.07}, "Rb2": {"Vzz_1e21_V_per_m2": -4.36, "asymmetry": 0.85, "isotope": "87Rb", "quadrupole_coupling_size_MHz": 14.1, "highest_NQR_line_MHz": 7.83}, "Rb3": {"Vzz_1e21_V_per_m2": 5.44, "asymmetry": 0.8, "isotope": "87Rb", "quadrupole_coupling_size_MHz": 17.6, "highest_NQR_line_MHz": 9.67}, "Ce": {"Vzz_1e21_V_per_m2": null}, "Cl1": {"Vzz_1e21_V_per_m2": 4.64, "asymmetry": 0.28, "Vzz_axis": "along b", "isotope": "35Cl", "quadrupole_coupling_size_MHz": 9.16, "highest_NQR_line_MHz": 4.64}, "Cl2": {"Vzz_1e21_V_per_m2": 3.83, "asymmetry": 0.83, "Vzz_axis": "along b", "isotope": "35Cl", "quadrupole_coupling_size_MHz": 7.57, "highest_NQR_line_MHz": 4.2}, "Cl3": {"Vzz_1e21_V_per_m2": 4.46, "asymmetry": 0.48, "Vzz_axis": "towards a neighbouring Ce", "isotope": "35Cl", "quadrupole_coupling_size_MHz": 8.82, "highest_NQR_line_MHz": 4.57}, "Cl4": {"Vzz_1e21_V_per_m2": 4.64, "asymmetry": 0.63, "Vzz_axis": "towards a neighbouring Ce", "isotope": "35Cl", "quadrupole_coupling_size_MHz": 9.16, "highest_NQR_line_MHz": 4.87}}}, "structure": {"cell": {"a": 15.877, "b": 10.019, "c": 8.098, "beta": 102.24}, "sites": [["Rb", "2a", 0, 0, 0], ["Rb", "4i", 0.2485, 0, 0.4967], ["Rb", "4i", 0.363, 0, 0.9827], ["Ce", "4h", 0, 0.2487, 0.5], ["Cl", "4i", 0.0767, 0, 0.6582], ["Cl", "4i", 0.465, 0, 0.6694], ["Cl", "8j", 0.1043, 0.2013, 0.2749], ["Cl", "8j", 0.1527, 0.3022, 0.7177]], "relaxed_in": "r²SCAN+U (U = 1 eV on Ce)", "starting_structure": "a calculated one from the Alexandria database"}, "ground_state": {"method": "r²SCAN+U", "program": "dft", "energy_above_hull_meV_per_atom": 58, "magnetic_order": "ferromagnetic", "kind_of_order_is_decided_in_this_method": false}, "notes_on_the_results": {"notes": ["In 10²¹ V/m², Vzz comes out as −7.46 (asymmetry 0.96) at Ce. That isn't given as a value, since the f shell may be partly filled, and this calculation can't be relied on for which of its orbitals are filled.", "By Löwdin's projections, Cl1's p orbital along the axis of Vzz holds 1.77 electrons, and the two across it 1.88 each on average; Cl3's p orbital along the axis of Vzz holds 1.79 electrons, and the two across it 1.90 each on average; Cl4's p orbital along the axis of Vzz holds 1.78 electrons, and the two across it 1.90 each on average. These counts move charge from anions to cations, so they compare only between sites with like neighbours, and to about 0.03 electron. In our tests an imbalance of under 0.2 electron followed the gradient poorly.", "At Rb1, Rb2 and Rb3, a coarser mesh of k-points may change the gradient by up to a quarter, or by 0.04 × 10²¹ V/m² where it is small.", "Where the asymmetry is near 1, Vzz's sign and axis say little.", "The remaining notes are on the crystal's structure and ground state.", "The magnetic order is undecided, since the lowest states are too close to rank with confidence.", "The electrons with a U may settle in several states, and this is the lowest that a search found in this cell.", "The crystal comes out as a metal with its U, which suits insulators: a U favours moments, and an order of charges or orbitals that would open a gap can be missed."]}, "run_times": {"this_property": ["r²SCAN+U single point with electric field gradients, 2 runs (19 atoms, spin-polarised): 85 s (144 k-points) and 2.7 min (336 k-points) on 16 vCPUs (Intel Xeon).", "r²SCAN+U single point (19 atoms, 144 k-points, spin-polarised): 2.2 min on 16 vCPUs (Intel Xeon).", "Together these used 1.7 vCPU-hours."]}}